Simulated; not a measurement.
{"formula": "CuGaGeS4", "space_group": "I-4", "property": "Seebeck coefficient against doping and temperature", "of": {"carriers": "holes"}, "method": {"name": "Boltzmann equation at a constant relaxation time, on HSE06's bands with spin–orbit coupling, as our own script fitted them to its levels and r²SCAN's", "program": "The DFT code and BoltzTraP2 26.3.1", "known_error": "In our only tests with gaps over 1 eV in r²SCAN, on three oxides and TiCoSb, whose gaps reach 2.2 eV, it fell short of all 14 measured coefficients, typically by a third."}, "notes": ["BoltzTraP2 interpolated the bands from 411 k-points that symmetry leaves distinct, and misses further points near the edges by about 1 meV.", "Each mass is that of one parabolic band with as many holes and the same conductivity or Seebeck coefficient.", "The values without an axis are for grains of all orientations side by side.", "While one sign of carrier conducts, the coefficient depends on how the relaxation time changes with energy, and not on its length. The second set of values has scattering in proportion to the density of states, which in doped crystals missed measurements by more, nearly always falling short, and sometimes had the wrong sign.", "Doping only moves the Fermi level in the static crystal's bands, which is crude at 10²¹ per cm³. Phonon drag and polarons are left out, and whether the crystal can be so doped or so heated isn't calculated.", "The remaining notes are on the crystal's structure and ground state.", "r²SCAN puts Cu's and Ag's filled d levels too high, so such a compound's gap is typically 0.6 to 1.1 eV too narrow, and can close."], "caution": "Some of these results are doubtful; see the notes after them.", "values": {"net_doping_per_cm3": [1e+18, 1e+19, 1e+20, 1e+21], "seebeck_coefficient_microvolt_per_K": {"300 K": [654, 456, 264, 102], "600 K": [750, 551, 355, 170], "900 K": [798, 600, 402, 210]}, "seebeck_coefficient_with_scattering_by_density_of_states_microvolt_per_K": {"300 K": [551, 356, 184, 56], "600 K": [673, 475, 281, 107], "900 K": [732, 534, 337, 150]}, "seebeck_coefficient_by_axis_microvolt_per_K": {"a": {"300 K": [655, 458, 266, 104], "600 K": [752, 554, 357, 172], "900 K": [802, 604, 406, 213]}, "c": {"300 K": [651, 453, 261, 100], "600 K": [745, 547, 350, 164], "900 K": [791, 593, 395, 202]}}, "conductivity_over_relaxation_time_1e18_per_ohm_m_s": {"300 K": [0.029, 0.29, 2.8, 26], "600 K": [0.024, 0.24, 2.4, 22], "900 K": [0.02, 0.2, 2.0, 18]}, "conductivity_over_relaxation_time_by_axis_1e18_per_ohm_m_s": {"a": {"300 K": [0.029, 0.29, 2.9, 27], "600 K": [0.025, 0.25, 2.5, 23], "900 K": [0.021, 0.21, 2.1, 19]}, "c": {"300 K": [0.028, 0.28, 2.7, 25], "600 K": [0.023, 0.23, 2.3, 21], "900 K": [0.018, 0.18, 1.8, 17]}}, "fermi_level_below_the_valence_band_top_eV": {"300 K": [-0.12, -0.06, 0.01, 0.11], "600 K": [-0.31, -0.19, -0.07, 0.07], "900 K": [-0.53, -0.35, -0.17, 0.02]}, "conductivity_mass_in_electron_masses": {"300 K": [0.99, 0.99, 1.0, 1.1], "600 K": [1.2, 1.2, 1.2, 1.3], "900 K": [1.4, 1.4, 1.4, 1.5]}, "seebeck_mass_in_electron_masses": {"300 K": [3.5, 3.5, 3.5, 3.7], "600 K": [3.6, 3.6, 3.6, 3.7], "900 K": [3.5, 3.5, 3.5, 3.5]}, "highest_power_factor_over_relaxation_time_1e10_W_per_m_K2_s": {"300 K": 29, "600 K": 64, "900 K": 81}, "doping_at_that_power_factor_per_cm3": {"300 K": 6e+20, "600 K": 1e+21, "900 K": 1e+21}, "seebeck_coefficient_at_that_power_factor_microvolt_per_K": {"300 K": 137, "600 K": 170, "900 K": 210}, "gap_of_these_bands_eV": 2.76}, "structure": {"cell": {"a": 5.246, "c": 10.254}, "sites": [["Cu", "2a", 0, 0, 0], ["Ga", "2c", 0, 0.5, 0.25], ["Ge", "2b", 0, 0, 0.5], ["S", "8g", 0.2367, 0.2533, 0.6278]], "relaxed_in": "r²SCAN", "starting_structure": "a calculated one, made by putting other elements into a structure from the Materials Project or the Crystallography Open Database and relaxing it with the learned potential PET-OMat"}, "ground_state": {"method": "r²SCAN", "program": "dft", "energy_above_hull_meV_per_atom": 2, "magnetic_order": "none"}, "notes_on_the_results": {"notes": ["The bands are r²SCAN's, corrected by a fit to HSE06's own levels at 56 k-points. Near the edges the fit misses a point that is left out of it by about 4 meV, on average.", "The bands have a gap of 2.76 eV, against a gap of 1.91 eV in r²SCAN with spin–orbit coupling.", "Within 0.3 eV of their top, the valence bands have maxima at Γ (one valley) and at Γ (one valley, shared by 2 bands, 0.03 eV lower).", "The highest power factor is sought among the dopings of 10¹⁷ to 10²¹ per cm³ that give the coefficient the carriers' own sign, and leave the Fermi level within 0.5 eV of the gap. At 600 and 900 K it is still rising at one of those limits."]}, "run_times": {"this_property": ["r²SCAN+SOC single point with band energies, 5 runs (7 atoms, 75 k-points): from 11 s (bands at 39 k-points) to 26 s (bands at 170 k-points) on 16 vCPUs (AMD EPYC), summing to 97 s.", "r²SCAN+SOC single point with band energies, 3 runs (7 atoms, 75 k-points): from 9 s (bands at 5 k-points) to 13 s (bands at 4 k-points) on 4 vCPUs (AMD EPYC), summing to 34 s.", "Gaussian-process model of a hybrid's correction to the bands, 3 runs: 3 s each on 4 vCPUs (AMD EPYC), summing to 9 s.", "HSE06+SOC single point with band energies, 2 runs (7 atoms, 32 k-points, light settings): 61 s (bands at 20 k-points) and 84 s (bands at 28 k-points) on 16 vCPUs (AMD EPYC).", "BoltzTraP2, band interpolation and Boltzmann transport (7 atoms, 18 bands, 411 irreducible k-points): 20 s on 4 vCPUs (AMD EPYC).", "BoltzTraP2, band interpolation and search for valleys (7 atoms, 18 bands, 411 irreducible k-points): 16 s on 4 vCPUs (AMD EPYC).", "Together these used 70 vCPU-minutes."]}}